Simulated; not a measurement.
{"formula": "Zr2NiSi", "space_group": "Amm2", "property": "relaxed structure and formation energy", "method": {"name": "r²SCAN", "program": "dft", "known_error": "On magnetic metals in our tests, it missed measured formation enthalpies by 0.08 eV per atom and volumes by 2% on average. Its competing phases and elements may have used any of our builds. Put on one zero, their energies agreed within 0.13 meV per atom in nine of ten, but about one magnetic run in fifty ended in another state."}, "notes": ["A learned potential took the relaxation's first steps, and DFT finished it. No distortion of lower symmetry was looked for, except any that an order of spins or orbitals brings, so the crystal may be unstable against one.", "The hull is built from a list of measured and predicted phases of these elements, in the same method. Most of those were relaxed by a learned potential and then loosely by DFT, which in a few left the potential's cell as it was.", "In our tests the cohesive energies of 22 transition metals missed by 0.4 eV per atom on average, and a compound carries its elements' errors in proportion.", "The states at the Fermi level are averaged over about 0.1 eV.", "A label such as Zr1 counts that element's sites, in the structure's order.", "The formation energy is relative to ω-Zr (lower in r²SCAN than its usual form), ferromagnetic fcc Ni and diamond Si."], "caution": "Some of these results are doubtful; see the notes after them.", "structure": {"cell": {"a": 3.759, "b": 3.72, "c": 9.984}, "sites": [["Zr", "2a", 0, 0, 0], ["Zr", "2b", 0.5, 0, 0.2902], ["Ni", "2a", 0, 0, 0.7185], ["Si", "2b", 0.5, 0, 0.5743]], "relaxed_in": "r²SCAN", "before_relaxation": {"source": "a calculated one from the Alexandria database", "space_group": "Amm2", "cell": {"a": 3.806, "b": 3.69, "c": 10.035}, "sites": [["Zr", "2a", 0, 0, 0], ["Zr", "2b", 0.5, 0, 0.2923], ["Ni", "2a", 0, 0, 0.7166], ["Si", "2b", 0.5, 0, 0.5726]]}}, "values": {"formation_energy_eV_per_atom": -0.718, "energy_above_hull_meV_per_atom": 57, "cohesive_energy_eV_per_atom": 5.89, "band_gap_eV": 0.0, "states_at_fermi_level_per_eV_per_atom": 1.0, "unenhanced_sommerfeld_coefficient_mJ_per_K2_per_mol_of_atoms": 2.35, "density_g_per_cm3": 6.4, "volume_Å3_per_atom": 17.45, "magnetic_order": "ferromagnetic", "kind_of_order_is_decided_in_this_method": false, "net_moment_μB_per_formula_unit": 0.77, "dimensions_of_bonding": 3, "is_polar": true, "nearest_neighbours_Å": {"Ni–Si": 2.37, "Zr–Ni": 2.74, "Zr–Si": 2.75}, "neighbours": {"Zr1": "4 Si at 2.75 Å, 3 Ni (1 at 2.81 and 2 at 2.87 Å) and 10 Zr at 3.37 to 3.76 Å", "Zr2": "4 Ni at 2.74 Å, 3 Si (1 at 2.84 and 2 at 2.85 Å) and 10 Zr at 3.37 to 3.76 Å", "Ni": "2 Si at 2.37 Å (105° apart) and 7 Zr (4 at 2.74, 1 at 2.81 and 2 at 2.87 Å)", "Si": "2 Ni at 2.37 Å (105° apart) and 7 Zr (4 at 2.75, 1 at 2.84 and 2 at 2.85 Å)"}, "shortest_distances_of_other_pairs_Å": {"Ni–Ni": 3.72, "Si–Si": 3.72}, "lowest_mixture_of_other_formulas": [{"formula": "Zr2Si", "space_group": "I4/mcm", "share_of_atoms": 0.375, "formation_energy_eV_per_atom": -0.827, "structure_is_from": "the Materials Project"}, {"formula": "ZrNiSi", "space_group": "Pnma", "share_of_atoms": 0.375, "formation_energy_eV_per_atom": -0.936, "structure_is_from": "the Materials Project"}, {"formula": "ZrNi", "space_group": "Cmcm", "share_of_atoms": 0.25, "formation_energy_eV_per_atom": -0.456, "structure_is_from": "the Materials Project"}], "energy_above_that_mixture_meV_per_atom": 57}, "notes_on_the_results": {"notes": ["Another structure of this formula, one from Alexandria in space group P2_1/m, lies 10 meV per atom below the crystal. That structure has a formation energy of −0.727 eV per atom and 17.5 Å³ per atom, and is listed with 8 atoms in its primitive cell. On its own mesh of k-points, that structure's gap is zero in r²SCAN.", "The magnetic order is undecided, since the lowest states are too close to rank with confidence. DFT often gives a metal weak moments that the real one lacks, so this one's may not be real."]}, "run_times": {"relaxation_and_ground_state": ["The learned potential PET-OMat, first guess at the structure, which DFT may not use (4 atoms): 9 s on 4 vCPUs (Intel Xeon).", "r²SCAN single point, 10 runs: from 12 s (4 atoms, 480 k-points, light settings) to 90 s (8 atoms, 320 k-points, spin-polarised, light settings) on 4 vCPUs (Intel Xeon), summing to 5.5 min.", "r²SCAN single point (8 atoms, 270 k-points, spin-polarised, light settings): 7 s on 16 vCPUs (AMD EPYC).", "r²SCAN relaxation, 3 runs (4 atoms, 5 steps): from 7 s (560 k-points, spin-polarised) to 34 s (3,240 k-points, spin-polarised) on 16 vCPUs, summing to 67 s.", "r²SCAN relaxation (4 atoms, 560 k-points, 5 steps): 29 s on 4 vCPUs (Intel Xeon).", "r²SCAN single point with band energies (4 atoms, 3,240 k-points, bands at 491 k-points, spin-polarised): 15 s on 16 vCPUs (AMD EPYC).", "Together these used 48 vCPU-minutes."]}}